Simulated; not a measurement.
{"property": "hyperfine couplings of a paramagnetic defect, as ESR and ENDOR would see them", "host": "diamond", "formula": "C", "defect": "N on a site of C next to N on a site of C", "symbol": "N_C–N_C", "charge": 1, "spin_S": "1/2", "method": "Every coupling is calculated by DFT, and not measured, in the plane-wave PAW program VASP 6.6.1 (a patched build), with the tensors as in Szász, Hornos, Marsman and Gali (Phys. Rev. B 88, 075202). Each is under its method's name: the screened hybrid HSE06; DD-PBE0, an unscreened hybrid with a share of 1/ε∞ = 0.173 of exact exchange (with ε∞ from r²SCAN in our DFT code); the meta-GGA r²SCAN; or the GGA PBEsol. With less exact exchange a trapped carrier tends to spread further. The cell has 216 sites, on r²SCAN's lattice from our DFT code, with the Γ point alone, a cutoff of 400 eV and the PAW files C and N. The starting structure and the spin came from an earlier search over sites, shapes and spins, in r²SCAN and HSE06 in our DFT code. HSE06 relaxed it at that spin, aiming at forces under 0.05 eV/Å. Each method was then made self-consistent at that one structure and spin, from HSE06's orbitals. The contact term includes VASP's perturbative term for the core's polarisation at C and N, which VASP finds with a GGA's potential in every method. The calculation is scalar-relativistic, with no spin–orbit coupling, and so has no g shift and no orbital term. It has no vibrations either. Nuclear spins, moments and abundances are from EasySpin's table, after Stone (IAEA INDC(NDS)-0658 and 0650).", "lab_check": "For nuclei other than transition-metal guests' own, the method passed its check against 73 measured couplings of 45 centres: HSE06's median error in a coupling's size was 7%, with 65 within 30%. DD-PBE0's was 7%, r²SCAN's 10% and PBEsol's 19%. HSE06's median error in 16 measured quadrupole couplings' sizes was 8%, and 58 of 71 centres had the point group of their source's model. Signs weren't checked, and many of the measured values were read from abstracts or from others' tables. Another 8 measured centres have no finished calculation.", "known_error": "In tests in HSE06 on a few centres, the largest coupling of the atom with the most spin changed by up to 7% in a cell twice as large (5 centres, in SiC, AlN, Si₃N₄ and HfO₂), by up to 3% with a higher cutoff and finer grids (9 centres), and by under 1% when relaxed further (10). In the first two of those tests, weaker couplings changed by up to 11% and 6%. All of those were at the Γ point. For five more centres in smaller cells of InGaZnO₄, In₂O₃ and ZnO, three of them at a mean-value point, the higher cutoff and finer grids changed none by over 4%. In narrower gaps the spin reaches further, and the errors are larger: for Se⁺ in Si, in PBEsol, 512 sites on a mesh changed the nearest Si's coupling by about 20%, and a weaker one by over a factor of two. Each PAW file was tested on a few small radicals or free ions, against all-electron X2C in PySCF in the same functional, with the coupling's operator by our own code. Each isotope below has VASP's error in a for the worst test with s-like spin, and for the worst with pure p or d spin, whose a comes from polarisation alone, where there was such a test. Those errors are percentages of the all-electron HSE06 value, and a positive one lies on the side away from zero. With p or d spin, much of r²SCAN's and PBEsol's difference from HSE06 in a is this error in the core's treatment, so b and the atoms' spins compare the functionals more fairly. The field gradients weren't tested in that way. Quadrupole couplings of B, Zn, Ga, Ge and In may be somewhat off. Searching 61 defects again, with three times the random moves, found a lower state at 7 of their 183 stable charges (4%).", "definitions": "Couplings are for H = S·A·I, with the state's whole spin S, and include the sign of the isotope's magnetic moment. The isotropic part a is the contact term. The axial part b is half of the dipolar principal value of largest size, so an axial tensor has a + 2b along its axis and a − b across it. At g = 2, 28.0 MHz splits a line by 1 mT. Vzz is the electric field gradient's principal value of largest size, and η is |Vxx − Vyy|/|Vzz|. In the methods other than HSE06, b and Vzz are from the principal values whose axes lie nearest to HSE06's. An atom's spin is the net spin, in electrons, of all the space that is nearer to it than to any other atom, so a vacancy's is shared among its neighbours. The parts by angular momentum are those within its PAW sphere, which misses much of a diffuse orbital and can take in some of a neighbour's. Places are in Å from the defect's middle. They and the axes are in the Cartesian frame of the primitive cell below. A small v is a vacancy.", "structure_in_HSE06": {"in_words": "One N lies on a 4-fold site of C, with 3 C at 1.48 Å. One N lies on a 4-fold site of C, with 3 C at 1.48 Å. Those two atoms are 2.01 Å apart.", "atoms_as_element_x_y_z_spin": ["N -0.58 0.58 -0.58 0.43", "N 0.58 -0.58 0.58 0.43", "C -1.36 -0.41 -1.36 -0.01", "C 0.41 1.36 -1.36 -0.01", "C 1.36 -1.36 -0.41 -0.01", "C -0.41 -1.36 1.36 -0.01", "C -1.36 1.36 0.41 -0.01", "C 1.36 0.41 1.36 -0.01"]}, "spin_on_all_atoms_by_element": {"HSE06": {"C": 0.14, "N": 0.86}, "DD-PBE0": {"C": 0.16, "N": 0.84}, "r²SCAN": {"C": 0.16, "N": 0.84}, "PBEsol": {"C": 0.21, "N": 0.79}}, "isotopes": {"¹⁴N": {"I": "1", "γ/2π_MHz/T": 3.078, "Q_barn": 0.02044, "natural_abundance_percent": 99.632, "tests_on_radicals": {"with s-like spin": {"all_electron_a_in_HSE06_MHz": 127, "VASP's_error_percent": {"HSE06": 2, "r²SCAN": 13, "PBEsol": 5}}, "with pure p spin": {"all_electron_a_in_HSE06_MHz": 26.2, "VASP's_error_percent": {"HSE06": 6, "r²SCAN": 67, "PBEsol": 22}}, "VASP's_error_in_b_in_HSE06_percent": 3}}, "¹³C": {"I": "1/2", "γ/2π_MHz/T": 10.708, "natural_abundance_percent": 1.07, "tests_on_radicals": {"with s-like spin": {"all_electron_a_in_HSE06_MHz": 288, "VASP's_error_percent": {"HSE06": 1, "r²SCAN": 9, "PBEsol": 5}}, "with pure p spin": {"all_electron_a_in_HSE06_MHz": 83.2, "VASP's_error_percent": {"HSE06": 5, "r²SCAN": 40, "PBEsol": 19}}, "VASP's_error_in_b_in_HSE06_percent": 3}}}, "about_the_shells": "No symmetry was imposed on the runs. The approximate point group has those of the crystal's operations that keep the nearby atoms within 0.07 Å (0.2 Å in a flexible network, if its bonds match), and the main spins and their couplings within 15%, in HSE06 or on a mesh if one was run. Spins and tensors are averaged over it, since the supercell and its k-point often have less symmetry than the defect. Where they split like nuclei by more than that, the group found is too low. A shell is the nuclei of one element that lie about as far from the defect's middle and whose principal values match within about 5% of the largest, by symmetry or by chance. Its values are their mean, and its place, neighbours and axis are those of one of them. Only the defect's own atoms, those with the most spin and the most strongly coupled are given, and none that lies nearly as close to the defect's image in the next cell. The values are for one frozen structure, whose spin can be gathered on fewer atoms than ESR finds. A real centre that hops or tunnels between like distortions shows their average, and one on another of the host's sites may differ.", "approximate_point_group": "D3d", "shells": [{"nucleus": "¹⁴N", "count": 2, "role": "the defect's own and the one with the most spin in HSE06", "place_Å": "-0.58 0.58 -0.58", "neighbours": "3 C at 1.48 Å", "spin_on_each_atom": {"HSE06": 0.428, "DD-PBE0": 0.419, "r²SCAN": 0.421, "PBEsol": 0.393}, "spin_in_its_sphere_in_HSE06": {"s": 0.037, "p": 0.328}, "isotropic_a_MHz": {"HSE06": 98.2, "DD-PBE0": 92.9, "r²SCAN": 102, "PBEsol": 81.2}, "core's_part_of_a_in_HSE06_MHz": -26.0, "axial_b_MHz": {"HSE06": 26.1, "DD-PBE0": 25.6, "r²SCAN": 25.9, "PBEsol": 23.6}, "principal_values_in_HSE06_MHz": [150, 72.1, 72.1], "axis_of_b_in_HSE06": "0.58 -0.58 0.58", "quadrupole_coupling_eQVzz/h_MHz": {"HSE06": -3.19, "DD-PBE0": -3.22, "r²SCAN": -3.32, "PBEsol": -3.18}, "η_in_HSE06": 0.0}, {"nucleus": "¹³C", "count": 6, "place_Å": "-2.25 0.46 -2.25", "from_the_nearest_atom_with_the_most_spin_Å": 2.37, "neighbours": "4 C at 1.53 to 1.54 Å", "spin_on_each_atom": {"HSE06": 0.015, "DD-PBE0": 0.016, "r²SCAN": 0.016, "PBEsol": 0.017}, "spin_in_its_sphere_in_HSE06": {"s": 0.002, "p": 0.009}, "isotropic_a_MHz": {"HSE06": 12.6, "DD-PBE0": 12.4, "r²SCAN": 13.9, "PBEsol": 12.2}, "core's_part_of_a_in_HSE06_MHz": -1.72, "axial_b_MHz": {"HSE06": 2.21, "DD-PBE0": 2.23, "r²SCAN": 2.31, "PBEsol": 2.24}, "principal_values_in_HSE06_MHz": [17.0, 10.5, 10.2], "axis_of_b_in_HSE06": "0.65 -0.41 0.65"}, {"nucleus": "¹³C", "count": 6, "place_Å": "-1.36 -0.41 -1.36", "from_the_nearest_atom_with_the_most_spin_Å": 1.48, "neighbours": "1 N at 1.48 Å and 3 C at 1.53 to 1.55 Å", "spin_on_each_atom": {"HSE06": -0.005, "DD-PBE0": -0.004, "r²SCAN": -0.006, "PBEsol": 0.001}, "spin_in_its_sphere_in_HSE06": {"s": -0.002, "p": -0.009}, "isotropic_a_MHz": {"HSE06": -13.2, "DD-PBE0": -12.0, "r²SCAN": -14.5, "PBEsol": -9.2}, "core's_part_of_a_in_HSE06_MHz": 1.6, "axial_b_MHz": {"HSE06": 1.29, "DD-PBE0": 1.35, "r²SCAN": 1.28, "PBEsol": 1.43}, "principal_values_in_HSE06_MHz": [-15.0, -14.0, -10.6], "axis_of_b_in_HSE06": "0.70 0.17 0.70"}, {"nucleus": "¹³C", "count": 12, "place_Å": "0.44 1.31 2.21", "from_the_nearest_atom_with_the_most_spin_Å": 2.51, "neighbours": "4 C at 1.53 to 1.55 Å", "spin_on_each_atom": {"HSE06": 0.003, "DD-PBE0": 0.004, "r²SCAN": 0.004, "PBEsol": 0.004}, "spin_in_its_sphere_in_HSE06": {"s": 0.001, "p": 0.002}, "isotropic_a_MHz": {"HSE06": 4.25, "DD-PBE0": 4.28, "r²SCAN": 4.75, "PBEsol": 4.44}, "core's_part_of_a_in_HSE06_MHz": -0.28, "axial_b_MHz": {"HSE06": 0.88, "DD-PBE0": 0.87, "r²SCAN": 0.89, "PBEsol": 0.84}, "principal_values_in_HSE06_MHz": [6.01, 3.38, 3.36], "axis_of_b_in_HSE06": "-0.08 0.54 0.84"}, {"nucleus": "¹³C", "count": 6, "place_Å": "3.13 -3.13 -0.44", "from_the_nearest_atom_with_the_most_spin_Å": 3.74, "neighbours": "4 C at 1.53 to 1.54 Å", "spin_on_each_atom": {"HSE06": 0.004, "DD-PBE0": 0.004, "r²SCAN": 0.005, "PBEsol": 0.005}, "spin_in_its_sphere_in_HSE06": {"s": 0.001, "p": 0.002}, "isotropic_a_MHz": {"HSE06": 4.04, "DD-PBE0": 4.17, "r²SCAN": 4.75, "PBEsol": 4.71}, "core's_part_of_a_in_HSE06_MHz": -0.41, "axial_b_MHz": {"HSE06": 0.68, "DD-PBE0": 0.69, "r²SCAN": 0.74, "PBEsol": 0.73}, "principal_values_in_HSE06_MHz": [5.4, 3.41, 3.31], "axis_of_b_in_HSE06": "-0.64 0.64 0.43"}, {"nucleus": "¹³C", "count": 6, "place_Å": "4.01 -4.01 0.45", "from_the_nearest_atom_with_the_most_spin_Å": 4.85, "neighbours": "4 C at 1.54 Å", "spin_on_each_atom": {"HSE06": 0.001, "DD-PBE0": 0.002, "r²SCAN": 0.002, "PBEsol": 0.002}, "spin_in_its_sphere_in_HSE06": {"p": 0.001}, "isotropic_a_MHz": {"HSE06": 1.52, "DD-PBE0": 1.57, "r²SCAN": 1.8, "PBEsol": 1.78}, "core's_part_of_a_in_HSE06_MHz": -0.09, "axial_b_MHz": {"HSE06": 0.19, "DD-PBE0": 0.19, "r²SCAN": 0.2, "PBEsol": 0.21}, "principal_values_in_HSE06_MHz": [1.9, 1.36, 1.31], "axis_of_b_in_HSE06": "0.64 -0.64 0.43"}, {"nucleus": "¹³C", "count": 6, "place_Å": "-3.12 -0.44 0.44", "from_the_nearest_atom_with_the_most_spin_Å": 2.92, "neighbours": "4 C at 1.53 to 1.54 Å", "spin_on_each_atom": {"HSE06": 0.0, "DD-PBE0": 0.0, "r²SCAN": 0.0, "PBEsol": 0.0}, "isotropic_a_MHz": {"HSE06": 0.43, "DD-PBE0": 0.55, "r²SCAN": 0.36, "PBEsol": 1.06}, "core's_part_of_a_in_HSE06_MHz": 0.08, "axial_b_MHz": {"HSE06": 0.5, "DD-PBE0": 0.49, "r²SCAN": 0.5, "PBEsol": 0.49}, "principal_values_in_HSE06_MHz": [1.43, -0.16, 0.04], "axis_of_b_in_HSE06": "0.95 0.23 -0.23"}, {"nucleus": "¹³C", "count": 6, "place_Å": "-1.33 1.33 4.00", "from_the_nearest_atom_with_the_most_spin_Å": 4.36, "neighbours": "4 C at 1.54 Å", "spin_on_each_atom": {"HSE06": 0.0, "DD-PBE0": 0.0, "r²SCAN": 0.0, "PBEsol": 0.0}, "isotropic_a_MHz": {"HSE06": 0.46, "DD-PBE0": 0.5, "r²SCAN": 0.6, "PBEsol": 0.67}, "core's_part_of_a_in_HSE06_MHz": -0.02, "axial_b_MHz": {"HSE06": 0.2, "DD-PBE0": 0.2, "r²SCAN": 0.2, "PBEsol": 0.2}, "principal_values_in_HSE06_MHz": [0.87, 0.32, 0.2], "axis_of_b_in_HSE06": "-0.28 0.28 0.92"}], "agreement_between_methods": {"about": "Each is against HSE06. The overlap is 1 − Σ|s − s′|/Σ(|s| + |s′|) over all atoms, and is 1 where their spins are the same. The counts and the mean are over the shells above that have a principal value of 5 MHz or more in HSE06, and the mean is of the changes' sizes, in the principal value whose axis lies nearest to that of HSE06's largest.", "DD-PBE0": {"overlap_of_the_atoms'_spins": 0.98, "shells_with_the_same_sign_of_a": "5 of 5", "same_strongest_shell": true, "mean_change_in_the_largest_principal_value_percent": 3}, "r²SCAN": {"overlap_of_the_atoms'_spins": 0.98, "shells_with_the_same_sign_of_a": "5 of 5", "same_strongest_shell": true, "mean_change_in_the_largest_principal_value_percent": 9}, "PBEsol": {"overlap_of_the_atoms'_spins": 0.93, "shells_with_the_same_sign_of_a": "5 of 5", "same_strongest_shell": true, "mean_change_in_the_largest_principal_value_percent": 11}}, "host_crystal": {"space_group": "Fd-3m", "primitive_cell_Å": ["0.0000 1.7799 -1.7799", "-1.7799 -1.7799 0.0000", "0.0000 1.7799 1.7799"], "supercell_matrix": [[-3, 0, 3], [-3, 0, -3], [-3, -6, -3]], "nearest_image_Å": 10.7}, "run_times": ["a rough start in PBEsol or PBEsol+U, an HSE06 relaxation, and the couplings in HSE06 and then in the three other methods, in VASP (216 atoms): 1,228 s on 16 vCPUs (Intel Xeon)."]}